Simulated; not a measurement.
{"formula": "KGeF3", "space_group": "P2_1/m", "property": "relaxed structure and formation energy", "method": {"name": "r²SCAN+rVV10", "program": "dft", "known_error": "On layered crystals in our tests, it missed measured formation enthalpies by 0.08 eV per atom and volumes by 1.9% on average; but in 131 F-rich crystals, r²SCAN+rVV10, mostly without a U, made every volume smaller than the measured one, by 6% on average. Its competing phases and elements may have used any of our builds. Put on one zero, their energies agreed within 0.13 meV per atom in nine of ten, but about one magnetic run in fifty ended in another state."}, "notes": ["The hull is built from a list of measured and predicted phases of these elements, in the same method. Most of those were relaxed by a learned potential and then loosely by DFT, which in a few left the potential's cell as it was.", "A label such as F1 counts that element's sites, in the structure's order.", "The formation energy is relative to bcc K, diamond Ge and F₂ molecules.", "Our list of phases has no other structure of this formula, so none was compared.", "The gap of a halide in r²SCAN+rVV10 is typically 25 to 35% too narrow, by our tests."], "values": {"formation_energy_eV_per_atom": -2.66, "energy_above_hull_meV_per_atom": 85, "cohesive_energy_eV_per_atom": 4.19, "band_gap_eV": 4.11, "gap_is_direct": false, "least_direct_gap_eV": 4.23, "density_g_per_cm3": 3.19, "volume_Å3_per_atom": 17.55, "magnetic_order": "none", "dimensions_of_bonding": 2, "is_polar": false, "nearest_neighbours_Å": {"Ge–F": 1.84, "K–F": 2.67}, "neighbours": {"K": "8 F at 2.67 to 2.94 Å", "Ge": "3 F at 1.84 Å [GeF₃ trigonal pyramid]", "F1": "1 Ge at 1.84 Å and 2 K at 2.94 Å", "F2": "1 Ge at 1.84 Å and 3 K (1 at 2.67, 1 at 2.70 and 1 at 2.74 Å)"}, "shortest_distances_of_other_pairs_Å": {"Ge–Ge": 3.45, "K–Ge": 3.63}, "lowest_mixture_of_other_formulas": [{"formula": "K2GeF6", "space_group": "P-3m1", "share_of_atoms": 0.9, "formation_energy_eV_per_atom": -3.05, "structure_is_from": "the Materials Project"}, {"formula": "Ge", "share_of_atoms": 0.1}], "energy_above_that_mixture_meV_per_atom": 85}, "structure": {"cell": {"a": 4.563, "b": 5.505, "c": 7.067, "beta": 98.66}, "sites": [["K", "2e", 0.1986, 0.25, 0.3382], ["Ge", "2e", 0.3965, 0.25, 0.859], ["F", "2e", 0.7786, 0.25, 0.8032], ["F", "4f", 0.2956, 0.0136, 0.6773]], "relaxed_in": "r²SCAN+rVV10", "before_relaxation": {"source": "a calculated one, made by putting other elements into a structure from the Materials Project or the Crystallography Open Database and relaxing it with the learned potential PET-OMat", "space_group": "P2_1/m", "cell": {"a": 4.691, "b": 5.738, "c": 7.436, "beta": 104.66}, "sites": [["K", "2e", 0.1797, 0.25, 0.3342], ["Ge", "2e", 0.4262, 0.25, 0.8601], ["F", "2e", 0.8168, 0.25, 0.8357], ["F", "4f", 0.3169, 0.017, 0.6766]]}}, "notes_on_the_results": {"notes": ["DFT reaches this structure both by itself and after a learned potential has taken the relaxation's first steps. No distortion of lower symmetry was looked for, except any that an order of spins or orbitals brings, so the crystal may be unstable against one.", "The strongest bonds, judged by their lengths, form layers, and the shortest contact between those is Ge–Ge at 3.45 Å.", "The relaxed crystal is itself among the listed phases, one from Alexandria.", "No moments survive from a start with parallel spins.", "The band gap is indirect, from the zone-boundary point k = (0.5, 0, 0) to a point near k = (0.5, 0.21, −0.04). At their nearest, the two edges' k-points lie 0.24 Å⁻¹ apart. The least direct gap lies at a point near k = (0.5, 0.1, −0.47). Here k is in the reciprocal axes of the conventional cell."]}, "run_times": {"relaxation_and_ground_state": ["The learned potential PET-MAD, first guess at the structure, which DFT may not use (10 atoms): 12 s on 4 vCPUs (AMD EPYC).", "r²SCAN+rVV10 single point, 2 runs (10 atoms, spin-polarised): 7 s (54 k-points) and 8 s (60 k-points) on 4 vCPUs (AMD EPYC).", "r²SCAN+rVV10 single point (10 atoms, 224 k-points): 8 s on 16 vCPUs (AMD EPYC).", "r²SCAN+rVV10 relaxation (10 atoms, 60 k-points, 11 steps): 9 s on 16 vCPUs (AMD EPYC).", "r²SCAN+rVV10 relaxation, 2 runs (10 atoms, 36 k-points): 6 s (2 steps) and 14 s (6 steps) on 4 vCPUs (AMD EPYC).", "r²SCAN+rVV10 single point with band energies (10 atoms, 60 k-points, bands at 116 k-points): 6 s on 16 vCPUs (Intel Xeon).", "r²SCAN+rVV10 single point with band energies, 2 runs (10 atoms, 60 k-points): 10 s (bands at 56 k-points) and 13 s (bands at 67 k-points) on 4 vCPUs (AMD EPYC).", "Together these used 11 vCPU-minutes."]}}